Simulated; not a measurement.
{"formula": "C7H13EuN2O12", "space_group": "P-1", "property": "band gap", "method": {"name": "HSE06, without phonons or spin–orbit coupling", "program": "dft", "known_error": "We have no test on trivalent europium, whose empty 4f level may set the gap, and in our tests on three chalcogenides of divalent europium, whose gaps start from 4f levels, HSE06 was 1 to 1.5 eV narrower than the measured gap."}, "notes": ["HSE06 with spin–orbit coupling isn't set up here for magnets.", "Spin–orbit coupling, which is left out, splits a partly filled f shell, and may change this gap markedly.", "Coordinates of k are in the reciprocal axes of the conventional cell.", "The remaining notes are on the crystal's structure and ground state.", "r²SCAN puts Eu's filled 4f levels too high, which narrows the gap of a compound of divalent Eu or closes it, and its volume can be 5% too small. It also binds trivalent Eu too weakly, by about 0.6 eV for each Eu atom beyond its usual error, in our test against measurement.", "r²SCAN+rVV10 can choose the wrong magnetic order, or give one to a crystal that really has none."], "caution": "The crystal's structure or ground state is in some doubt; see the notes after the results.", "values": {"band_gap_eV": 2.96, "gap_type": "direct", "valence_top_at": "zone-boundary point k = (0, 0.5, 0.5)", "conduction_bottom_at": "zone-boundary point k = (0, 0.5, 0.5)", "least_direct_gap_eV": 2.96, "band_gap_with_spin_orbit_eV": null}, "structure": {"cell": {"a": 9.314, "b": 10.958, "c": 13.433, "alpha": 89.04, "beta": 87.91, "gamma": 67.26}, "sites": [["N", "2i", 0.0965, 0.3509, 0.3708], ["N", "2i", 0.0987, 0.3431, 0.873], ["N", "2i", 0.2202, 0.5711, 0.1138], ["N", "2i", 0.222, 0.5655, 0.6302], ["H", "2i", 0.0712, 0.0235, 0.1183], ["H", "2i", 0.0756, 0.0162, 0.6166], ["H", "2i", 0.107, 0.1523, 0.1159], ["H", "2i", 0.1127, 0.1439, 0.6179], ["H", "2i", 0.177, 0.744, 0.3805], ["H", "2i", 0.1865, 0.7641, 0.6302], ["H", "2i", 0.1884, 0.7316, 0.8762], ["H", "2i", 0.188, 0.7684, 0.112], ["H", "2i", 0.2109, 0.8734, 0.383], ["H", "2i", 0.2233, 0.8601, 0.874], ["H", "2i", 0.3095, 0.9789, 0.1895], ["H", "2i", 0.3116, 0.9657, 0.6874], ["H", "2i", 0.3198, 0.9721, 0.0399], ["H", "2i", 0.3265, 0.9678, 0.5354], ["H", "2i", 0.3763, 0.7037, 0.2874], ["H", "2i", 0.3881, 0.6959, 0.4729], ["H", "2i", 0.3935, 0.5844, 0.7008], ["H", "2i", 0.3978, 0.6757, 0.7878], ["H", "2i", 0.4023, 0.6887, 0.9714], ["H", "2i", 0.4033, 0.9601, 0.2849], ["H", "2i", 0.4062, 0.9492, 0.7821], ["H", "2i", 0.4197, 0.5712, 0.5404], ["H", "2i", 0.4238, 0.5775, 0.0501], ["H", "2i", 0.4413, 0.5657, 0.232], ["H", "2i", 0.4498, 0.9323, 0.9566], ["H", "2i", 0.4646, 0.9241, 0.4569], ["Eu", "2i", 0.3922, 0.2738, 0.3714], ["Eu", "2i", 0.396, 0.2646, 0.8721], ["C", "2i", 0.0079, 0.4792, 0.3716], ["C", "2i", 0.0113, 0.4717, 0.874], ["C", "2i", 0.0308, 0.2632, 0.3715], ["C", "2i", 0.0319, 0.2559, 0.8769], ["C", "2i", 0.0988, 0.5669, 0.3727], ["C", "2i", 0.1036, 0.5581, 0.8679], ["C", "2i", 0.1304, 0.6938, 0.6295], ["C", "2i", 0.1299, 0.6996, 0.1159], ["C", "2i", 0.1411, 0.1209, 0.3726], ["C", "2i", 0.1425, 0.1131, 0.8725], ["C", "2i", 0.1517, 0.4839, 0.1198], ["C", "2i", 0.1548, 0.4772, 0.6284], ["C", "2i", 0.2583, 0.3382, 0.1206], ["C", "2i", 0.26, 0.3316, 0.6232], ["O", "2i", 0.0274, 0.6894, 0.367], ["O", "2i", 0.0328, 0.6811, 0.8672], ["O", "2i", 0.0862, 0.0336, 0.3732], ["O", "2i", 0.0891, 0.025, 0.8712], ["O", "2i", 0.1552, 0.0562, 0.113], ["O", "2i", 0.1602, 0.048, 0.6119], ["O", "2i", 0.2443, 0.5079, 0.3793], ["O", "2i", 0.2497, 0.4985, 0.8633], ["O", "2i", 0.2615, 0.7761, 0.3869], ["O", "2i", 0.274, 0.7631, 0.8787], ["O", "2i", 0.2843, 0.1013, 0.3725], ["O", "2i", 0.285, 0.2822, 0.5379], ["O", "2i", 0.286, 0.0937, 0.8693], ["O", "2i", 0.2867, 0.2785, 0.0394], ["O", "2i", 0.31, 0.2891, 0.203], ["O", "2i", 0.3125, 0.2725, 0.702], ["O", "2i", 0.4064, 0.9057, 0.7197], ["O", "2i", 0.4077, 0.9221, 0.2196], ["O", "2i", 0.4227, 0.9055, 0.0209], ["O", "2i", 0.4302, 0.9007, 0.5202], ["O", "2i", 0.4386, 0.6552, 0.229], ["O", "2i", 0.4615, 0.6369, 0.5213], ["O", "2i", 0.4625, 0.6186, 0.7329], ["O", "2i", 0.4747, 0.633, 0.021]], "relaxed_in": "r²SCAN+rVV10", "starting_structure": "a measured one from the Crystallography Open Database"}, "ground_state": {"method": "r²SCAN+rVV10", "program": "dft", "energy_above_hull_meV_per_atom": 113, "band_gap_eV": 0.38, "magnetic_order": "ferromagnetic", "kind_of_order_is_decided_in_this_method": false}, "notes_on_the_results": {"notes": ["Both edges belong to the majority spin.", "The remaining notes are on the crystal's structure and ground state.", "The crystal's relaxation began in space group P2_1/m with 70 atoms in the primitive cell, and didn't keep that symmetry.", "Its Eu has a moment of about 6 μB, which marks it as trivalent, or nearly so. The real trivalent ion has no moment in its ground state, since its orbital moment, which is left out here, cancels its spin. r²SCAN+rVV10 also puts its one empty majority-spin 4f level at or just above the Fermi level, which closes any real gap or makes it far too narrow.", "The magnetic order is undecided, since the lowest states are too close to rank with confidence."]}, "run_times": {"this_property": ["HSE06 single point with band energies (140 atoms, 4 k-points, bands at 1 k-point, spin-polarised): 2.3 min on 32 vCPUs (AMD EPYC)."]}}